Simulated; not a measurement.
{"formula": "Li4Ca2MgSi2N6", "space_group": "C2/m", "property": "surface energy and band edges", "of": {"face": "(1 1 -1)", "termination": "Li, with LiCaN at 0.22 Å beneath it as cut"}, "method": {"name": "r²SCAN on a slab, with HSE06 for the band edges that are marked so", "program": "dft", "known_error": "In our tests on ten faces, ionisation energies were on average 0.4 eV off in HSE06 and 0.8 in r²SCAN, and up to 1.1 and 1.7 too low (MgO), and seven faces' affinities 0.3 and 0.4 eV off on average, and up to 0.9 and 1.2; the surface energy is untested."}, "notes": ["The band edges are the crystal's own, and leave out the face's states in the gap.", "The slab is bare and stoichiometric. A learned potential (PET-OMat) chose its cut and starting positions, from which r²SCAN relaxed it, with its middle held. A reconstruction may have been missed.", "The remaining notes are on the crystal's structure and ground state.", "The gap in r²SCAN is typically 20 to 30% too narrow, by our tests."], "caution": "Some of these results are doubtful; see the notes after them.", "structure": {"cell": {"a": 5.876, "b": 9.774, "c": 5.597, "beta": 94.88}, "sites": [["Li", "8j", 0.1611, 0.1711, 0.6244], ["Ca", "4g", 0, 0.3221, 0], ["Mg", "2a", 0, 0, 0], ["Si", "4i", 0.3213, 0, 0.3674], ["N", "4i", 0.378, 0, 0.6873], ["N", "8j", 0.1776, 0.1442, 0.2521]], "relaxed_in": "r²SCAN", "starting_structure": "a calculated one from the Materials Project", "slab": {"atoms": 75, "thickness_A": 19.4, "surface_cell": {"a": 5.7, "b": 7.76, "gamma": 69.0}}}, "values": {"surface_energy_J_per_m2": 1.16, "ionisation_energy_eV": 3.81, "electron_affinity_eV": 0.0, "ionisation_energy_hse06_eV": 4.27, "electron_affinity_hse06_eV": -0.32, "gap_at_face_eV": 2.48, "filled_surface_states_above_valence_top_eV": 0.21, "empty_surface_states_below_conduction_bottom_eV": 1.11, "tensile_surface_stress_averaged_over_directions_N_per_m": 0.6, "outer_atoms_move_out_from_slab_middle_A": {"Li": -0.21}}, "ground_state": {"method": "r²SCAN", "program": "dft", "energy_above_hull_meV_per_atom": 0, "magnetic_order": "none"}, "notes_on_the_results": {"notes": ["The lowest of the face's empty states lies only 1.11 eV under the vacuum level, and so may reach well outside the face.", "The cut breaks 14.5 Li–N (2.11 to 2.18 Å) and 9.7 Ca–N (2.48 to 2.53 Å) bonds per nm², besides 4.8 Mg–N (2.94 Å) contacts, for the two new faces together."]}, "run_times": {"this_property": ["The learned potential PET-OMat, first guess at the structure, which DFT may not use (15 atoms): 10 s on 4 vCPUs (AMD EPYC).", "The learned potential PET-OMat, screening and relaxations of candidate slabs, 3 runs (at most 128 atoms): from 94 s (1 face) to 11 min (14 faces) on 16 vCPUs, summing to 15 min.", "r²SCAN relaxation in a fixed cell, 6 runs (9 k-points, cell with vacuum): from 10 s (30 atoms, 6 steps) to 36 s (90 atoms, 7 steps) on 16 vCPUs (AMD EPYC), summing to 2.3 min.", "r²SCAN single point, 6 runs (cell with vacuum): from 11 s (45 atoms, 6 k-points) to 22 s (75 atoms, 12 k-points) on 16 vCPUs (AMD EPYC), summing to 92 s.", "r²SCAN single point, 6 runs: from 7 s (15 atoms, 81 k-points) to 20 s (60 atoms, 4 k-points, cell with vacuum) on 4 vCPUs (AMD EPYC), summing to 74 s.", "r²SCAN single point with band energies, 3 runs (cell with vacuum): from 22 s (45 atoms, 16 k-points, bands at 24 k-points) to 97 s (75 atoms, 12 k-points, bands at 29 k-points) on 16 vCPUs, summing to 2.6 min.", "r²SCAN single point with band energies, 2 runs (15 atoms, bands at 1 k-point): 7 s (36 k-points) and 8 s (60 k-points) on 4 vCPUs (AMD EPYC).", "HSE06 single point with band energies (15 atoms, 36 k-points, bands at 5 k-points): 14 s on 16 vCPUs (AMD EPYC).", "HSE06 single point, 3 runs (cell with vacuum): from 26 s (30 atoms, 9 k-points) to 48 s (60 atoms, 4 k-points) on 16 vCPUs, summing to 2.0 min.", "Together these used 6.4 vCPU-hours.", "These runs were for 3 cuts of its faces together."]}}